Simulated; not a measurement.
{"formula": "HfZrN2I2", "space_group": "Pmm2", "property": "band gap", "method": {"name": "HSE06, without phonons or spin–orbit coupling, but for the values that name the coupling", "program": "dft", "known_error": "In our tests on 150 semiconductors to which it gave 1 to 4 eV, HSE06 missed the measured gap by 0.3 eV on average, and was up to about 1 eV too narrow in ionic ones."}, "notes": ["The change that spin–orbit coupling makes to the gap is from HSE06 made self-consistent with it.", "In our tests on 16 gaps under 4 eV, HSE06 with the coupling was 0.2 eV narrower than measured on average, and it can be 1 eV narrower in an ionic crystal."], "structure": {"cell": {"a": 3.723, "b": 4.096, "c": 9.442}, "sites": [["Hf", "1a", 0, 0, 0], ["Zr", "1d", 0.5, 0.5, 0.1789], ["N", "1b", 0, 0.5, 0.0619], ["N", "1c", 0.5, 0, 0.1137], ["I", "1b", 0, 0.5, 0.4233], ["I", "1c", 0.5, 0, 0.7588]], "relaxed_in": "r²SCAN+rVV10", "starting_structure": "a calculated one from the Open Quantum Materials Database"}, "values": {"band_gap_eV": 2.38, "gap_type": "direct", "valence_top_at": "Γ", "conduction_bottom_at": "Γ", "least_direct_gap_eV": 2.38, "band_gap_with_spin_orbit_eV": 2.24, "least_direct_gap_with_spin_orbit_eV": 2.24}, "ground_state": {"method": "r²SCAN+rVV10", "program": "dft", "energy_above_hull_meV_per_atom": 1, "band_gap_eV": 1.83, "band_gap_with_spin_orbit_eV": 1.71, "magnetic_order": "none"}, "run_times": {"this_property": ["HSE06 single point with band energies (6 atoms, 64 k-points, bands at 1 k-point): 11 s on 16 vCPUs (AMD EPYC).", "HSE06 single point (6 atoms, 24 k-points): 10 s on 16 vCPUs (AMD EPYC).", "HSE06+SOC single point (6 atoms, 24 k-points): 32 s on 16 vCPUs (AMD EPYC).", "Together these used 14 vCPU-minutes."]}}